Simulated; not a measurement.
{"fragment": "Al(N(CH3)2)2(CH3)", "formula": "AlC5H15N2", "face": "D0₂₃-ZrAl₃(110)", "about": "Part of a network of reactions for the thermal atomic layer deposition of ZrAl3 on itself. The slab was cut from the crystal at rev-vdW-DF2's lattice (a = 4.007, c = 17.296 Å), and is 8.6 Å thick, with its lowest 57% of atoms held and Al outermost. In rev-vdW-DF2 it had the lowest surface energy of 26 endings of 5 low-index faces that aren't polar, each in its smallest cell, at chemical potentials midway between those of the film's equilibria with its two neighbouring solids. In rev-vdW-DF2's tests of this slab with Cl, CO and an adatom, a finer k-mesh than the energies' moved an energy of adsorption by up to 0.03 eV (1.9%), a wider cell (where the site was the same) by 0.01 eV (0.7%), and more held layers by 0.05 eV (3.6%), where the percentages are of those energies' mean size. The film is taken to be this form of the crystal, though it may grow in another, or be amorphous.", "method": "Plane-wave PAW DFT. rev-vdW-DF2 made the structures and vibrations, from starts that learned potentials proposed, and r²SCAN+rVV10, optB88-vdW and RPBE are single points on those structures. optB88-vdW is close kin to rev-vdW-DF2, so their agreement shows little, and RPBE has no dispersion, so it binds large fragments too weakly. A star marks what is adsorbed. Each fragment is alone in its cell on a clean face, where a film that grows is crowded and rough. Energies are electronic, with no zero-point energy unless they say so. The slab is Al66Zr18, with its lowest 48 atoms held, in a cell of 1.47 nm² by 25 Å, with a dipole correction. Its k-mesh is 2×2 shifted for structures and 3×3 shifted for energies, which are extrapolated from a Gaussian smearing of 0.2 eV. Each energy had a search for lower electronic states. rev-vdW-DF2's also tested for a magnet, and the other methods have spin only where it found one. Free molecules and solids were relaxed in rev-vdW-DF2 too, in cells and meshes of their own, and each method has one cutoff for them and the slab. Atoms count as bonded within 1.22 times the sum of their covalent radii plus 0.1 Å, and hollows of different stacking aren't told apart. Wavenumbers are with the slab held still, so by the reduced mass the stretch of a bond to one of its atoms is too low, by up to about half where that atom is much the lighter.", "search": "The learned potential PET-MAD relaxed 112 starts, which were made by docking it at random sites. It then tried 96 changes to the lowest. Another learned potential relaxed 144 more starts. DFT relaxed 5 of the proposed structures.", "known_errors": ["Against 9 binding energies of H, O and small molecules on Ru, Rh and Ir, derived from measurements, the mean absolute error was 0.33 eV (29% of the mean size) in rev-vdW-DF2, 0.49 (43%) in r²SCAN+rVV10, 0.33 (29%) in optB88-vdW and 0.29 (25%) in RPBE. In rev-vdW-DF2, all of them were too strong. RPBE's error is mostly that of NH₃ and two alkanes, which it binds too weakly or not at all. In rev-vdW-DF2, 7 differences between them of over 0.2 eV (0.61 on average) were 25% off, and 100% had the right sign. So rev-vdW-DF2 missed our pass mark (0.2 eV and 25%, with differences under 50% off and 85% right in sign). Trends between faces are barely tested. No measured case had a halogen, a precursor or a large ligand, or was on Mo or a compound.", "In all 26 whole reactions that were checked against tabulated enthalpies (of metal halides, carbonyls and RuO₄), all four methods put the way from the gaseous precursor to the film too far uphill, by a mean 1.6 to 1.9 eV a molecule (47% to 57% of the mean size). Their spread doesn't show this error, and how it's shared among the steps is unknown.", "A random 75 early fragments were searched again, about three times as hard and from another seed. In rev-vdW-DF2 that found a state over 0.1 eV lower (3% of a mean formation energy) in 6 of them, by at most 0.8 eV. The larger ones among them had had about 50 to 65 starts on PET-MAD, where later ones have 112."], "first_starts_that_became_something_else_on_PET-MAD": {"Al(N(CH3)2)2* + CH3*": 2}, "adsorption_energy_eV": {"reaction": "Al(N(CH3)2)2(CH3)(g) → Al(N(CH3)2)2(CH3)*", "rev-vdW-DF2": -2.81, "r²SCAN+rVV10": -3.01, "optB88-vdW": -2.84, "RPBE": -1.31, "range": "1.70 eV, 68% of their mean size (0.20 eV without RPBE)", "signs": "agree"}, "formation_energy_eV": {"reaction": "Al(solid) + 5 CH4(g) + 2 NH3(g) → Al(N(CH3)2)2(CH3)* + 5.5 H2(g)", "rev-vdW-DF2": 1.09, "r²SCAN+rVV10": 1.46, "optB88-vdW": 0.78, "RPBE": 3.61, "range": "2.83 eV, 163% of their mean size (0.68 eV without RPBE)", "signs": "agree"}, "desorption": {"about": "Whole, by detailed balance with an ideal gas, assuming that every collision sticks with no barrier, on 15 sites a nm². It may react sooner. The adsorbate's atoms vibrate harmonically on a rigid slab, with imaginary modes and those under 50 cm⁻¹ raised to that, which understates the entropy of what is loosely bound.", "°C": [200, 300, 400], "rev-vdW-DF2_zero_point_change_on_adsorbing_eV": 0.06, "free_energy_of_adsorption_at_10_Pa_eV": {"rev-vdW-DF2": [-1.18, -0.85, -0.52], "r²SCAN+rVV10": [-1.37, -1.04, -0.72], "optB88-vdW": [-1.2, -0.87, -0.54], "RPBE": [0.33, 0.66, 0.99]}, "log10_rate_constant_per_s": {"rev-vdW-DF2": [-8.7, -3.6, -0.1], "r²SCAN+rVV10": [-10.8, -5.4, -1.6], "optB88-vdW": [-8.9, -3.8, -0.3], "RPBE": [7.4, 9.6, 11.2], "range": [18.2, 15.0, 12.8], "range_without_RPBE": [2.1, 1.8, 1.5]}}, "in_rev-vdW-DF2": {"bonded": "Al to 2 Al and 1 Zr; N to 1 Al (×2)", "bonds_to_the_slab_Å": {"Al1–Al(s)": [2.86, 2.94], "Al1–Zr(s)": [3.05], "N10–Al(s)": [2.01], "N19–Al(s)": [2.01]}, "own_bonds_Å": {"Al1–C2": 1.99, "Al1–N10": 2.04, "C6–N10": 1.48, "N10–C11": 1.48, "Al1–N19": 2.03, "C15–N19": 1.48, "N19–C20": 1.48}, "bader_charge_e": -0.9, "bader_charges_e": {"Al1": 1.68, "C2": -0.68, "C6": 0.3, "N10": -1.49, "C11": 0.3, "C15": 0.3, "N19": -1.49, "C20": 0.29}, "work_function_eV": {"clean": 4.21, "with_it": 3.64}, "d_band_centre_of_the_bonded_atoms_when_clean_eV": 1.24, "largest_move_of_a_slab_atom_Å": 0.2, "wavenumbers_cm-1": "63 81 82 118 145 165 167 187 193 202 221 224 238 256 274 280 296 314 334 369 438 455 483 486 589 638 652 877 884 1015 1019 1074 1079 1084 1091 1137 1139 1183 1193 1197 1379 1384 1391 1397 1408 1410 1413 1424 1428 1431 1436 1446 1456 1459 2885 2891 2894 2895 2908 2935 2941 2957 2958 2969 2973 2979 2989 2994 3009", "poses_and_their_eV_above_it_on_the_structures_mesh": [["Al to 2 Al and 1 Zr; N to 1 Al (×2)", 0.0], ["Al to 2 Al and 1 Zr; N to 1 Al (×2)", 0.11], ["Al to 3 Al and 1 Zr; N to 1 Al (×2)", 0.32]], "structure_Å": "Al1 0.00 0.00 1.57; C2 -1.12 -1.02 2.86; H3 -2.20 -0.88 2.66; H4 -0.95 -0.71 3.91; H5 -0.94 -2.10 2.81; C6 2.00 -1.67 2.88; H7 1.62 -1.51 3.90; H8 1.39 -2.47 2.42; H9 3.04 -2.04 2.93; N10 1.93 -0.43 2.08; C11 2.77 0.57 2.77; H12 2.83 1.50 2.19; H13 2.36 0.81 3.77; H14 3.80 0.18 2.91; C15 0.43 2.85 2.58; H16 0.01 3.88 2.61; H17 1.40 2.90 2.08; H18 0.58 2.52 3.62; N19 -0.49 1.95 1.86; C20 -1.81 2.06 2.52; H21 -2.19 3.10 2.44; H22 -1.75 1.78 3.58; H23 -2.55 1.41 2.03; Zr(s) -0.06 -0.29 -1.47; Al(s) 2.38 -0.73 0.15; Al(s) -0.63 2.33 -0.11"}, "run_times": ["a search for a fragment's poses with the learned potential PET-MAD (107 atoms): 740 s on 16 vCPUs (AMD EPYC).", "relaxations with a learned potential, and not DFT (107 atoms): 36 s on one shared H100.", "rev-vdW-DF2 relaxation of a slab, 6 runs (84 to 107 atoms): 34 to 407 s each on 16 vCPUs (AMD EPYC, Intel Xeon).", "rev-vdW-DF2 single point on a slab, with a search for lower electronic states, 3 runs (84 to 107 atoms): 63 to 305 s each on 16 vCPUs (AMD EPYC, Intel Xeon).", "r²SCAN+rVV10 single point on a slab, with a search for lower electronic states, 2 runs (84 to 107 atoms): 99 to 286 s each on 16 vCPUs (AMD EPYC, Intel Xeon).", "optB88-vdW single point on a slab, with a search for lower electronic states, 2 runs (84 to 107 atoms): 56 to 75 s each on 16 vCPUs (AMD EPYC, Intel Xeon).", "RPBE single point on a slab, with a search for lower electronic states, 2 runs (84 to 107 atoms): 31 to 81 s each on 16 vCPUs (AMD EPYC, Intel Xeon).", "rev-vdW-DF2 force constants of an adsorbate by finite differences in the DFT code, 4 runs (107 atoms): 486 to 3,781 s each on 16 vCPUs (AMD EPYC, Intel Xeon)."]}